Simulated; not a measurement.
{"formula": "Rb5Np2Cl12", "space_group": "P-1", "property": "magnetic ground state among collinear orders", "method": {"name": "r²SCAN+U (U = 1 eV on Np)", "program": "dft", "known_error": "Our tests don't give its error for the magnetic order of a compound of Np or Pu, and it can choose the wrong order, or give one to a crystal that really has none."}, "notes": ["The moments are spins alone, and a site's is that within a sphere whose radius is about 0.4 of its atom's shortest bond.", "The values with spin–orbit coupling rest on a further run, with no atom moved and the spins started along c. All the others leave it out. A small change in an actinide's spin doesn't show that the coupling matters little.", "The polarisation is averaged over about 0.1 eV.", "The moments on neptunium are the spins alone, without the orbital moment, which opposes the spin and is usually as large or larger. The real moments on neptunium, and their order, may be quite different, or they may vanish."], "caution": "Some of these results are doubtful; see the notes after them.", "structure": {"cell": {"a": 8.151, "b": 8.843, "c": 9.996, "alpha": 63.9, "beta": 86.47, "gamma": 74.85}, "sites": [["Rb", "1a", 0, 0, 0], ["Rb", "2i", 0.0214, 0.7182, 0.5653], ["Rb", "2i", 0.4959, 0.502, 0.7531], ["Np", "2i", 0.4924, 0.007, 0.2439], ["Cl", "2i", 0.2508, 0.3006, 0.1937], ["Cl", "2i", 0.2562, 0.8229, 0.2817], ["Cl", "2i", 0.3051, 0.3313, 0.5687], ["Cl", "2i", 0.3162, 0.7682, 0.9111], ["Cl", "2i", 0.3301, 0.9339, 0.5466], ["Cl", "2i", 0.3356, 0.1576, 0.9348]], "relaxed_in": "r²SCAN+U (U = 1 eV on Np)", "starting_structure": "a calculated one from the Alexandria database"}, "values": {"magnetic_order": "ferromagnetic", "kind_of_order_is_decided_in_this_method": false, "net_moment_μB_per_formula_unit": 7.0, "magnetisation_T": 0.13, "site_moments_μB": {"Np": 3.3}, "spin_polarisation_at_fermi_level_percent": 100, "whole_band_gap_of_the_insulating_spin_eV": 4.0, "with_spin_orbit": {"sizes_of_spin_moments_μB": {"Np": 3.16}, "net_spin_moment_μB_per_formula_unit": 6.74}, "without_it_on_the_same_k_points": {"sizes_of_spin_moments_μB": {"Np": 3.3}, "net_spin_moment_μB_per_formula_unit": 7.0}, "list_of_orders": [{"order": "spins opposed in none of the Np–Np pairs at 4.93 Å, none at 5.07 Å, none at 7.93 Å and all at 8.15 Å", "energy_meV_per_magnetic_atom": -0.9}, {"order": "spins opposed in none of the Np–Np pairs at 4.93 Å, none at 5.07 Å, all at 7.93 Å and none at 8.15 Å", "energy_meV_per_magnetic_atom": -0.4}, {"order": "spins opposed in none of the Np–Np pairs at 4.93 Å, none at 5.07 Å, all at 7.93 Å and all at 8.15 Å", "energy_meV_per_magnetic_atom": -0.3}, {"order": "parallel spins", "energy_meV_per_magnetic_atom": 0}, {"order": "spins opposed in all of the Np–Np pairs at 4.93 Å, none at 5.07 Å, none at 7.93 Å and none at 8.15 Å", "energy_meV_per_magnetic_atom": 14.3}]}, "ground_state": {"method": "r²SCAN+U", "program": "dft", "energy_above_hull_meV_per_atom": 66}, "notes_on_the_results": {"notes": ["By their coarse meshes of k-points, the list's energies can be several meV off.", "The crystal's relaxation moved far from the starting structure.", "The crystal's relaxation began in space group C2/m with 19 atoms in the primitive cell, and didn't keep that symmetry.", "The magnetic order is undecided, since the lowest states are too close to rank with confidence. One of them has opposed spins and no net moment, and the values are for another.", "This is the lowest state found from 21 collinear starts. The list's distances and energies, per Np, are from rougher runs with fewer k-points, on the structure relaxed from parallel spins. With the full k-points, and relaxed only where that promised a gain, the best other state lies within 0.1 meV per Np of it. The list leaves out further states, from +0.6 up.", "The electrons with a U may settle in several states, and this is the lowest that a search found in this cell. The orbitals with a U have less symmetry than the starting structure, and the atoms were free to follow. An order of f orbitals can distort a crystal far more here than it really does.", "It is a half-metal, with its gap in the minority spin.", "The crystal comes out as a metal with its U, which suits insulators: a U favours moments, and an order of charges or orbitals that would open a gap can be missed."]}}